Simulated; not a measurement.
{"formula": "Sc2TeO6", "space_group": "P4_2/mnm", "property": "band gap under pressure", "method": {"name": "r²SCAN, from cells of slightly less and more volume with the shape and atoms relaxed, at 0 K", "program": "dft", "known_error": "In our tests of r²SCAN on nine mostly stiff crystals without moments, the gap's dE/d ln V was on average 1.0 eV from the measured one and its dE/dP 7 meV per GPa, though a soft crystal's error per GPa can be many times that."}, "notes": ["The slopes leave out spin–orbit coupling, which can change them.", "The remaining notes are on the crystal's structure and ground state.", "The gap in r²SCAN is typically 20 to 30% too narrow, by our tests."], "values": {"gap_slope_with_pressure_meV_per_GPa": 22.0, "gap_slope_with_log_volume_eV": -4.12, "least_direct_gap_slope_with_log_volume_eV": -4.12, "hydrostatic_bulk_modulus_GPa": 188}, "structure": {"cell": {"a": 4.739, "c": 9.46}, "sites": [["Sc", "4e", 0, 0, 0.3351], ["Te", "2a", 0, 0, 0], ["O", "4f", 0.2889, 0.2889, 0], ["O", "8j", 0.3117, 0.3117, 0.3463]], "relaxed_in": "r²SCAN", "starting_structure": "a calculated one from the Alexandria database"}, "ground_state": {"method": "r²SCAN", "program": "dft", "energy_above_hull_meV_per_atom": 11, "band_gap_eV": 3.09, "band_gap_with_spin_orbit_eV": 3.1, "magnetic_order": "none"}, "notes_on_the_results": {"notes": ["With 2% less and more volume (steps of 0.02 in ln V), and the shape and atoms relaxed, the pressure changes by +3.93 and −3.58 GPa, which is a bulk modulus of 188 GPa. Each 1% of volume changes a by 0.39% and c by 0.23%.", "The r²SCAN gap changes by +83 meV when squeezed and by −82 meV when stretched, so dE/d ln V is −4.12 eV and dE/dP is 22.0 meV per GPa.", "The gap stays direct, so the least direct gap has nearly the same slope.", "The remaining notes are on the crystal's structure and ground state.", "The crystal lies 11 meV per atom above another structure of this formula, one from the Materials Project in space group P321."]}, "run_times": {"this_property": ["r²SCAN relaxation in a fixed cell, 5 runs (18 atoms, 192 k-points): from 4 s (1 step) to 14 s (5 steps) on 16 vCPUs (AMD EPYC), summing to 47 s.", "r²SCAN single point with band energies, 3 runs (18 atoms, 75 k-points, bands at 30 k-points): 12 to 13 s each on 4 vCPUs (AMD EPYC), summing to 37 s.", "Together these used 15 vCPU-minutes."]}}